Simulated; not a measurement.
{"formula": "Rb2PoSe4", "space_group": "C2/m", "property": "lattice thermal conductivity", "of": {"temperature_K": 600}, "method": {"name": "the phonons' Boltzmann equation with three-phonon, four-phonon and isotope scattering, and wave-like tunnelling between branches, on forces from r²SCAN+rVV10", "program": "The DFT code, phono3py 4.13 and FourPhonon 1.3, with our own scripts for the force constants", "known_error": "In our tests near 300 K, some in PBEsol, crystals that were too anharmonic for this method or had imaginary modes came out at 0.3 to 4 times the measured value."}, "notes": ["The crystal is taken as perfectly ordered, and any mixing of its elements on one kind of site, as in a solid solution, would usually lower the conductivity, and greatly if their masses differ widely.", "Po is taken as one isotope, and the defects that radioactive decay leaves in a real crystal, which lower its conductivity, are left out.", "Wavevectors q are in the reciprocal axes of the conventional cell.", "The vibrations are calculated without spin–orbit coupling, which can shift them with such heavy atoms.", "The remaining notes are on the crystal's structure and ground state.", "Nearly all the compounds of Po from which the hull is built are copies of like elements' compounds, so a missing competing phase is likelier than usual."], "caution": "Some of these results are doubtful; see the notes after them.", "structure": {"cell": {"a": 11.004, "b": 8.615, "c": 5.332, "beta": 115.89}, "sites": [["Rb", "4i", 0.3257, 0, 0.6759], ["Po", "2a", 0, 0, 0], ["Se", "8j", 0.0859, 0.2413, 0.7344]], "relaxed_in": "r²SCAN+rVV10", "starting_structure": "a guess, made by putting other elements into another crystal's structure, with its cell estimated from like compounds, by learned potentials and a fit to DFT's volumes"}, "values": {"conductivity_W_per_m_K": null}, "ground_state": {"method": "r²SCAN+rVV10", "program": "dft", "energy_above_hull_meV_per_atom": 0, "magnetic_order": "none"}, "notes_on_the_results": {"notes": ["The conductivity isn't settled, since in displacements as large as thermal motion's at 600 K the cubic forces are 34.6% of the harmonic ones, and we trust force constants of the lattice at rest only up to 30%. Its phonons' widths are on average 7.5% of their frequencies. The fitted force constants give no imaginary phonon.", "The solution itself came to 0.51 W/(m K), as a mean over directions. That and the figures below may be far off, and count as no values. In our tests, crystals that were too anharmonic mostly came out at 0.4 to 0.9 times their measured conductivities, but CuI at 4 times. The force constants were fitted to the forces in 206 randomly displaced supercells, with Born charges found by perturbation theory with r²SCAN.", "By direction, the solution came to 0.52 W/(m K) along a, 0.46 along b and 0.68 along c, and its principal values are 0.35, 0.46 and 0.71. The lowest lies 17° from the normal to b and c.", "The heat capacity is 1.27 MJ/(m³ K). In displacements as large as classical thermal motion's, the cubic forces are 35% of the harmonic ones. The strongest bonds set that figure, which says little of a loosely held atom. Over all the modes, most of which carry little heat, the phonons' widths are on average 7.5% of their frequencies. Four-phonon collisions make 19% of the scattering of those that carry the heat.", "Half of the heat is carried by phonons below 30 cm⁻¹, and nine tenths below 85, in a spectrum that reaches 255 and whose widest gap runs from 151 to 244. Half is carried by free paths of over 4.7 nm, in modes that hold 2.1% of the heat capacity. Half is carried by phonons that are faster than 1.3 km/s, and half by those that live longer than 3.3 ps. These medians follow whichever modes still carry the heat, so more scattering can raise them. Those figures are of the mean over directions. In the worst one, half of the heat is carried by modes that hold 1.2% of the heat capacity, and the carriers' velocities have a median component that way of 0.78 km/s, and their lifetimes a median of 3.3 ps. In the best, those are 1.6%, 1.1 km/s and 2.9 ps.", "By frequency, in steps of 20 cm⁻¹ from zero, the shares of the heat are 29, 36, 14, 9, 4 and 4%, with 3% above 120. By branch, counted from the lowest at each wavevector, the first 6 carry 26, 22, 22, 5, 4 and 2%, and the other 15 together 18%.", "These are the 8 modes with the largest shares of the heat on this mesh of 1,638 wavevectors, each with its number of equivalent wavevectors, its frequency, speed and lifetime, and their joint share: branch 3 at q = (0, 1/9, 0), ×2, 12 cm⁻¹, 2.7 km/s, 32 ps, 2.2%; branch 2 at q = (1/7, 1/9, −1/13), ×4, 11 cm⁻¹, 1.6 km/s, 34 ps, 1.6%; branch 3 at q = (1/7, 0, −1/13), ×2, 17 cm⁻¹, 3.1 km/s, 15 ps, 1.6%; branch 1 at q = (0, 1/9, 1/13), ×4, 10 cm⁻¹, 1.6 km/s, 32 ps, 1.5%; branch 3 at q = (0, 0, 1/13), ×2, 15 cm⁻¹, 2.8 km/s, 15 ps, 1.4%; branch 3 at q = (1/7, 0, 0), ×2, 11 cm⁻¹, 2.3 km/s, 21 ps, 1.2%; branch 1 at q = (1/7, 1/9, 0), ×4, 9 cm⁻¹, 1.4 km/s, 34 ps, 1.2%; branch 3 at q = (0, 1/9, 1/13), ×4, 19 cm⁻¹, 2.8 km/s, 7.0 ps, 1.0%. The modes nearest Γ also stand for the longer waves that the mesh misses, so their shares, and those of the lowest frequencies, depend on the mesh. The four-phonon rates are sampled at random, so the lifetime and share of a mode that is scattered mostly that way can be far off.", "It would be 19% higher without four-phonon scattering, the same with one isotope of each element, and 1% lower by relaxation times, which treat every collision as resisting the flow. Tunnelling between modes gives 25% of it, or 0.13 W/(m K), which is left out of the shares of the heat above. Our own correction for the longest sound waves, which phono3py's mesh samples poorly, gives 7% of the conductivity. In grains of 100 nm, whose walls scatter every phonon, it is 0.47 W/(m K), or 92% as much. That includes 0.13 W/(m K) of tunnelling, which was calculated again with the walls' scattering added to the modes' widths. Of the heat in those grains, tunnelling aside, half is carried below 33 cm⁻¹ and nine tenths below 93, and the lowest three branches carry 67%. With tunnelling, the conductivity within such a grain is 0.48 W/(m K) along a, 0.42 along b and 0.63 along c. Tunnelling isn't calculated again for the mean values without four-phonon scattering and with one isotope of each element, but is held at 0.13 W/(m K).", "By the fitted force constants, the lowest optical mode at Γ is 40 cm⁻¹, with 71% of its kinetic energy on Se and 29% on Rb; and the lowest mode of the waves that double the cell, at q = (1/2, 1/2, 0), is 27 cm⁻¹, with 44% of its kinetic energy on Se, 40% on Po and 16% on Rb. Under 40 cm⁻¹ the fit can be off by tens of cm⁻¹, and can hide a weak instability. A mode can be low because its atoms are heavy, so these shares needn't show which atom is held most loosely.", "At 600 K its phonons are strongly damped. Heat then also shifts their frequencies, which is left out, and can change the value by a third or more.", "A separate calculation of its harmonic spectrum, by frozen waves, found no imaginary mode at its own wavevectors.", "The remaining notes are on the crystal's structure and ground state.", "Spin–orbit coupling narrows the gap in r²SCAN+rVV10 little, if at all. In our tests on such compounds of Pb, Bi or Po, that gap was typically 20 to 30% narrower than HSE06's, which may itself be too wide."]}, "run_times": {"this_property": ["Drawing of randomly displaced supercells: 2 s on 4 vCPUs (AMD EPYC).", "r²SCAN+rVV10 single point, 158 runs: from 18 s (21 atoms, 18 k-points) to 97 s (35 atoms, 12 k-points) on 16 vCPUs, summing to 86 min.", "r²SCAN+rVV10 single point, 52 runs: from 40 s (21 atoms, 9 k-points) to 72 s (21 atoms, 12 k-points) on 4 vCPUs (AMD EPYC), summing to 46 min.", "r²SCAN DFPT permittivity and Born charges with their ground state (7 atoms, 96 k-points, 384-point k-mesh for the field's response in a reduced basis, 640-point k-mesh for the sum of the electric susceptibility): 3.2 min on 16 vCPUs (Intel Xeon).", "phono3py and FourPhonon, phonon Boltzmann transport with three-phonon scattering and randomly sampled four-phonon processes, after a fit of force constants to given forces (7 atoms, 1,638 three-phonon q-points): 7.1 min on 16 vCPUs (AMD EPYC).", "Together these used 29 vCPU-hours."]}}